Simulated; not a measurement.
{"formula": "SrO", "space_group": "P6_3/mmc", "property": "dielectric response", "method": {"name": "r²SCAN perturbation theory, at 0 K", "program": "dft", "known_error": "In our tests against measurements, in r²SCAN, electronic permittivities of main-group and closed-shell compounds were typically 4% too high (65 crystals), and static ones under 20 were 4% off (85, mostly measured at room temperature)."}, "notes": ["The indices and the reflectance, at normal incidence, hold well below the gap and above the vibrations, and the polarisability is by Clausius and Mossotti's relation. A single permittivity is a mean over directions, and the single index and the reflectance follow from the mean electronic permittivity. The principal indices are listed lowest first, and the birefringence is their spread.", "Tensors have x along a and y in the plane of a and b, and a Born tensor is that of the atom at its site's listed position, with a row for each direction of the field. An element's sites are numbered in the structure's order.", "The listed frequencies are harmonic, at Γ and transverse, with each degenerate set given once. Stability away from Γ wasn't calculated.", "The remaining notes are on the crystal's structure and ground state.", "The gap in r²SCAN is typically 20 to 30% too narrow, by our tests."], "structure": {"cell": {"a": 3.609, "c": 48.526}, "sites": [["Sr", "2a", 0, 0, 0], ["Sr", "2c", "1/3", "2/3", 0.25], ["Sr", "4e", 0, 0, 0.1254], ["Sr", "4f", "1/3", "2/3", 0.0627], ["Sr", "4f", "1/3", "2/3", 0.6873], ["O", "4e", 0, 0, 0.2181], ["O", "4f", "1/3", "2/3", 0.1564], ["O", "4f", "1/3", "2/3", 0.5309], ["O", "4f", "1/3", "2/3", 0.5946]], "relaxed_in": "r²SCAN", "starting_structure": "a guess, made by putting other elements into another crystal's structure, and relaxing or resizing it with learned potentials"}, "values": {"static_permittivity": 15.4, "electronic_permittivity": 3.56, "ionic_permittivity": 11.8, "refractive_index": 1.89, "principal_refractive_indices": [1.882, 1.882, 1.895], "birefringence": 0.013, "reflectance_below_the_gap": 0.094, "electronic_polarisability_Å3_per_formula_unit": 3.76, "static_permittivity_tensor": [[14.6, 0, 0], [0, 14.6, 0], [0, 0, 17.0]], "electronic_permittivity_tensor": [[3.54, 0, 0], [0, 3.54, 0], [0, 0, 3.59]], "born_charges_e": [{"site": "Sr1", "mean": 2.41, "tensor": [[2.42, 0, 0], [0, 2.42, 0], [0, 0, 2.4]]}, {"site": "Sr2", "mean": 2.32, "tensor": [[2.23, 0, 0], [0, 2.23, 0], [0, 0, 2.49]]}, {"site": "Sr3", "mean": 2.42, "tensor": [[2.41, 0, 0], [0, 2.41, 0], [0, 0, 2.44]]}, {"site": "Sr4", "mean": 2.32, "tensor": [[2.23, 0, 0], [0, 2.23, 0], [0, 0, 2.5]]}, {"site": "Sr5", "mean": 2.42, "tensor": [[2.41, 0, 0], [0, 2.41, 0], [0, 0, 2.44]]}, {"site": "O1", "mean": -2.37, "tensor": [[-2.32, 0, 0], [0, -2.32, 0], [0, 0, -2.45]]}, {"site": "O2", "mean": -2.43, "tensor": [[-2.41, 0, 0], [0, -2.41, 0], [0, 0, -2.47]]}, {"site": "O3", "mean": -2.36, "tensor": [[-2.32, 0, 0], [0, -2.32, 0], [0, 0, -2.45]]}, {"site": "O4", "mean": -2.37, "tensor": [[-2.32, 0, 0], [0, -2.32, 0], [0, 0, -2.45]]}], "infrared_active_frequencies_cm-1": [42, 76, 83, 103, 110, 160, 210, 211, 222, 231, 234, 246, 269, 452, 467, 476], "permittivity_that_each_adds": [0.0, 0.0, 0.0, 0.06, 0.01, 0.0, 1.08, 0.05, 3.32, 7.17, 0.06, 0.02, 0.05, 0.0, 0.0, 0.0], "other_optical_frequencies_cm-1": [20, 21, 39, 42, 43, 55, 67, 80, 85, 89, 95, 101, 108, 108, 121, 125, 158, 187, 191, 210, 214, 214, 218, 221, 228, 228, 229, 239, 241, 255, 256, 266, 267, 270, 451, 451, 452, 457, 457, 467, 467, 467, 475, 477, 478, 478], "highest_polar_longitudinal_frequency_cm-1": 477}, "measured": ["Measured on SrO (Fm-3m): electronic permittivity 3.3 (from n squared).", "Measured on SrO (rock-salt, Fm-3m): electronic permittivity 3.2.", "Measured on SrO (rock salt, Fm-3m): electronic permittivity 3.3.", "Measured on SrO (Fm-3m): highest zone-centre phonon 224.2 cm⁻¹ (TO mode).", "Measured on SrO (Fm-3m): highest zone-centre phonon 224 cm⁻¹.", "Measured on SrO (rock-salt, Fm-3m): refractive index 1.88 (at 535 nm).", "Measured on SrO (Fm-3m): refractive index 1.87 (at 589.3 nm, 293 K).", "Measured on SrO (Fm-3m): static permittivity 13.", "Measured on SrO (Fm-3m): zone-centre LO phonon 487 cm⁻¹ (approximate, from high-frequency cut-off, second-order Raman).", "Measured on SrO (Fm-3m): zone-centre LO phonon 472 cm⁻¹.", "Measured on SrO (rocksalt, Fm-3m): zone-centre LO phonon 480 cm⁻¹."], "ground_state": {"method": "r²SCAN", "program": "dft", "energy_above_hull_meV_per_atom": 37, "magnetic_order": "none"}, "notes_on_the_results": {"notes": ["Of the 11.8 that the ions add to the mean permittivity, 7.17 comes from the vibration at 231 cm⁻¹ (kinetic energy 85% O and 15% Sr), 3.32 from that at 222 cm⁻¹ (66% O and 34% Sr) and 1.08 from that at 210 cm⁻¹ (79% Sr and 21% O). The polar vibrations' mean frequency, weighted by what each adds and taken over inverse squares, is 226 cm⁻¹.", "The lowest optical vibration's kinetic energy is 85% Sr and 15% O, and the highest one's 87% O and 13% Sr.", "The structure's symmetry forbids piezoelectricity.", "The remaining notes are on the crystal's structure and ground state.", "The crystal's relaxation began in space group Cmcm with 32 atoms in the primitive cell, and ended within 0.03 Å of the higher symmetry of space group P6_3/mmc.", "The crystal lies 37 meV per atom above another structure of this formula, a measured one (COD 7200689) in space group Fm-3m."]}, "run_times": {"this_property": ["r²SCAN DFPT Γ-point phonons, permittivity and Born charges with their ground state (32 atoms, 49 k-points, further k-points of its own for the field's response): 2.9 min on 16 vCPUs (AMD EPYC)."]}}